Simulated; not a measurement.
{"formula": "YbMo2Al4", "space_group": "I4/mmm", "property": "magnetic moments under pressure", "method": {"name": "r²SCAN, from cells of slightly less and more volume with the shape and atoms relaxed, at 0 K", "program": "dft", "known_error": "In our tests of r²SCAN on three strongly magnetic metals, the net moment's fall with pressure was within 12% of the measured one in two of them, but three times too small in YFe₂, and in 29 crystals whose d ln m/d ln V was 1 or more, another meta-GGA found no magnetic order in half, and typically differed by a factor of two in the rest."}, "notes": ["The values leave out spin–orbit coupling.", "The remaining notes are on the crystal's structure and ground state.", "r²SCAN binds trivalent Yb too weakly, by about 0.6 eV for each Yb atom beyond its usual error, and divalent YbCl₂ by 0.4, in our tests against measurement. It also puts Yb's filled 4f levels too high, which narrows the gap of a compound of divalent Yb or closes it."], "caution": "The crystal's structure or ground state is in some doubt; see the notes after the results.", "structure": {"cell": {"a": 6.71, "c": 5.309}, "sites": [["Yb", "2a", 0, 0, 0], ["Mo", "4d", 0, 0.5, 0.25], ["Al", "8h", 0.3051, 0.3051, 0]], "relaxed_in": "r²SCAN", "starting_structure": "a calculated one from the Materials Project"}, "values": {"log_moment_slope_with_log_volume": -0.03, "hydrostatic_bulk_modulus_GPa": 134}, "ground_state": {"method": "r²SCAN", "program": "dft", "energy_above_hull_meV_per_atom": 25, "magnetic_order": "antiferromagnetic", "kind_of_order_is_decided_in_this_method": false}, "notes_on_the_results": {"notes": ["With 2% less and more volume (steps of 0.02 in ln V), and the shape and atoms relaxed, in the same magnetic order, the pressure changes by +2.78 and −2.56 GPa, which is a bulk modulus of 134 GPa. Each 1% of volume changes a by 0.35% and c by 0.31%.", "The integral of the spin density's size, which is 0.05 μB per atom, changes by −0.19% when squeezed and by −0.31% when stretched, so d ln m/d ln V is −0.03.", "The remaining notes are on the crystal's structure and ground state.", "The magnetic order is undecided, since the lowest states are too close to rank with confidence. DFT often gives a metal weak moments that the real one lacks, so this one's may not be real."]}, "run_times": {"this_property": ["r²SCAN relaxation in a fixed cell, 6 runs (14 atoms, 384 k-points, spin-polarised): from 64 s (2 steps) to 2.2 min (3 steps) on 16 vCPUs (AMD EPYC), summing to 9.4 min."]}}